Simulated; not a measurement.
{"subject": "Segregation of N as an interstitial to the metastable form of the coincidence interface of C54 TiSi2(001) with N-terminated TiN(111)", "series": ["Guests as interstitials at the metastable form of the coincidence interface of C54 TiSi2(001) with N-terminated TiN(111), in which the guest changes", "N as an interstitial at the interfaces of TiSi2 (C54), in which the other material or the faces that meet changes"], "method": "Plane-wave PAW r²SCAN, at a cutoff of 510 eV, with no spin–orbit coupling, zero-point energy or entropy. The periodic cell has 253 sites and one guest for every 1.38 nm² of the interface, 12.6 Å from its images. Its size is fixed, and its second interface, whose atoms are held, is 11.9 Å away across the TiSi2. The learned potential PET-MAD proposed forms at the interface from 66 starts. r²SCAN relaxed 6 of those forms, mostly the likeliest to be lowest. The perfect crystal, in a cell of 96 sites, was searched likewise. The potential also started the guest on the host's sites, with that atom pushed into a hole or onto the face, and in further holes. Forms that DFT found lower from those are included. Throughout, the perfect crystal included, the guest is an added atom. It may prefer another sort of site, which isn't compared here. A guest beside a vacancy wasn't tried, and a large one may lie lower there. Nor was it tried on the sites of the TiN or inside that, where it may lie lower. Relaxations ran to 0.015 eV/Å, looser than the program's default, on 4 k-points with a Gaussian smearing of 0.25 eV. Each energy is a single point on 21 k-points, at a smearing of 0.15 eV, with a search for lower electronic states, extrapolated to no smearing. In those the program solves a few k-points and interpolates to the rest, which isn't its default, and the search's trials take a coarser mesh. The other cells' meshes are about as dense. The other methods are such single points on r²SCAN's lowest structures, scaled to their own volume of TiSi2: PBEsol (480 eV, lengths × 0.996) and RPBE (480 eV, lengths × 1.0114). Neighbours are an element's atoms up to 1.25 times as far as its nearest. A segregation energy is a form's energy less that of the guest's lowest form in the perfect crystal, so a negative one means that the interface binds it. Whether the guest would dissolve or precipitate isn't tested.", "known_errors": "In our tests on 6 cases at interfaces, twice the area moved the lowest segregation energy by 0.04 eV on average (8% of the mean size, and at most 0.11 eV), and the change in the work of separation by 0.07 eV on average (8% of the mean size, and at most 0.18 eV). Harder searches on other potentials found a form over 0.05 eV lower, in the bulk or at the interface, in none of 20 random cases, and on the faces in 4 of 20. None of those tests had a compound wire or SiO2. An added guest in a conducting compound has many forms. ", "lab_check": "Too few measurements could be compared to pass or fail our segregation energies at interfaces. Against the only one, a loosely measured enthalpy at Al's interface with Al₂O₃, r²SCAN bound the guest too weakly, by 57% of the measured size.", "clean_interface": {"method": "r²SCAN", "surface_cells_of_wire_and_partner": [7, 19], "angle_between_their_shortest_lattice_vectors_deg": 4.2, "wire_strain_percent": 0, "partner_principal_strains_percent": [-3.1, -3.6], "wire_thickness_A": 11.9, "partner_thickness_A": 9.1, "wire_atoms_in_a_full_layer": 21, "wire_atoms_added_at_the_interface": -6, "wires_outer_layers": [{"atoms": 15, "spacing_from_the_partners_first_layer_A": 1.22}], "pairs_across_the_interface": {"Si-N": {"shortest_A": 1.71, "within_2.18_A": {"pairs_per_nm2": 15.3, "mean_A": 1.82}}, "Si-Ti": {"shortest_A": 2.61, "within_3.25_A": {"pairs_per_nm2": 13.1, "mean_A": 2.88}}, "Ti-N": {"shortest_A": 1.96, "within_2.77_A": {"pairs_per_nm2": 10.9, "mean_A": 2.06}}, "Ti-Ti": {"shortest_A": 2.81, "within_3.84_A": {"pairs_per_nm2": 10.9, "mean_A": 2.97}}}, "work_of_separation_J_m2": 3.77, "parted_face": "The faces keep the interface's own arrangement or number of atoms, so they aren't both perfect.", "work_of_adhesion_against_a_perfect_face_J_m2": 3.34, "work_of_parting_one_layer_within_the_wire_J_m2": 2.65, "found_by": "learned potentials' searches over translations and the number of the wire's formula units, with the lowest forms relaxed in r²SCAN. The orientation and termination were chosen, and the interface was kept sharp.", "antisites": "The clean interface already has Ti near a site of the crystal's Si (0.5 Å from the plane). Sites here are named by their atoms in the clean cell. So a guest or vacancy in such an atom's place is really on the other sublattice, and its binding includes that antisite's removal, while the other element in its place restores the crystal's order."}, "doubts": ["Some of these results are doubtful; see the notes after them."], "in_the_perfect_crystal": [{"form": "interstitial", "r²SCAN": {"nearest_site_of_the_clean_cell_A": 1.45, "guest_to_neighbours_A": {"Si": [1.74, 1.74], "Ti": [1.88, 2.3, 2.3]}, "guest_Voronoi_volume_A3": 9.1, "largest_move_of_the_host_A": 0.33, "guest_Bader_charge_e": -2.22}}, {"form": "interstitial", "r²SCAN": {"nearest_site_of_the_clean_cell_A": 1.62, "guest_to_neighbours_A": {"Si": [1.81, 1.84, 1.91], "Ti": [1.89, 2.32]}, "guest_Voronoi_volume_A3": 8.6, "largest_move_of_the_host_A": 0.32, "guest_Bader_charge_e": -2.31, "above_the_lowest_eV": 0.63}}], "at_the_interface": [{"form": "interstitial, 1.9 Å from the plane", "such_places_per_nm2": 0.73, "r²SCAN": {"nearest_site_of_the_clean_cell_A": 1.65, "guest_to_neighbours_A": {"Si": [1.76, 1.83, 1.88], "Ti": [2.21]}, "guest_Voronoi_volume_A3": 10.6, "largest_move_of_the_host_A": 0.28, "guest_Bader_charge_e": -2.32, "segregation_energy_eV": -1.8}}, {"form": "interstitial, 1.9 Å from the plane", "such_places_per_nm2": 0.73, "r²SCAN": {"nearest_site_of_the_clean_cell_A": 1.43, "guest_to_neighbours_A": {"Si": [1.79, 1.82], "Ti": [2.03, 2.07]}, "guest_Voronoi_volume_A3": 10.9, "largest_move_of_the_host_A": 0.36, "guest_Bader_charge_e": -2.14, "segregation_energy_eV": -1.64}}, {"form": "interstitial, 1.8 Å from the plane", "such_places_per_nm2": 0.73, "r²SCAN": {"nearest_site_of_the_clean_cell_A": 1.64, "guest_to_neighbours_A": {"Si": [1.84, 1.9, 2.08], "Ti": [2.06, 2.18]}, "guest_Voronoi_volume_A3": 10.0, "largest_move_of_the_host_A": 0.22, "guest_Bader_charge_e": -2.15, "segregation_energy_eV": -1.56}}, {"form": "interstitial, 1.5 Å from the plane", "such_places_per_nm2": 0.73, "r²SCAN": {"nearest_site_of_the_clean_cell_A": 1.46, "guest_to_neighbours_A": {"Si": [1.73, 1.77, 1.81], "Ti": [2.26]}, "guest_Voronoi_volume_A3": 9.7, "largest_move_of_the_host_A": 0.29, "guest_Bader_charge_e": -2.42, "segregation_energy_eV": -1.51}}, {"form": "interstitial, 1.6 Å from the plane", "such_places_per_nm2": 0.73, "r²SCAN": {"nearest_site_of_the_clean_cell_A": 1.4, "guest_to_neighbours_A": {"Si": [1.75, 1.76], "Ti": [1.94, 2.16]}, "guest_Voronoi_volume_A3": 10.2, "largest_move_of_the_host_A": 0.44, "guest_Bader_charge_e": -2.21, "segregation_energy_eV": -1.51}}, {"form": "interstitial, 1.7 Å from the plane", "such_places_per_nm2": 0.73, "r²SCAN": {"nearest_site_of_the_clean_cell_A": 1.51, "guest_to_neighbours_A": {"Si": [1.73, 1.85, 2.04], "Ti": [2.05]}, "guest_Voronoi_volume_A3": 11.1, "largest_move_of_the_host_A": 0.22, "guest_Bader_charge_e": -2.23, "segregation_energy_eV": -1.46}}], "lowest_form": {"segregation_energy_eV": {"r²SCAN": -1.8, "PBEsol": -1.65, "RPBE": -1.59}, "agreement": "The methods agree on the sign. In r²SCAN, PBEsol and RPBE the interface binds the guest. They span 0.21 eV, or 12% of the largest."}, "cohesion": {"method": "The cell is parted between its two materials by 13 Å of vacuum, with a dipole correction, and relaxed. The change in the work of separation is the guest's energy on the faces less that in its lowest form at the interface (Rice and Wang's measure), so a positive one strengthens it and a negative one embrittles it. This is ideal brittle parting, with no plasticity, and it matters only as far as the guest gathers there. r²SCAN relaxed 10 of the potential's forms on the faces. The two materials stay joined at the cell's second interface.", "lab_check": "This sort missed its lab check, of the sign of a guest's effect on adhesion. With the guest in the lowest form that counted on either face, r²SCAN (in some cases r²SCAN+rVV10) had the right sign in 12 of 13 cases where it lowers a measured adhesion, and in 6 of 11 where it raises one (3 of 11 before we found values on oxides' faces unsound, and stopped counting them). With the guest kept on the wire's face those were 9 of 13 and 9 of 11. Most of the measurements are loose, and a bare face can be far more reactive than a real one.", "doubts": ["Some of these results are doubtful; see the notes after them."], "with_the_guest_on_the_face_of_the_wire": {"form": "added, 0.6 Å beneath the outermost plane of the face of TiSi2, though open to the vacuum, near a site of Si, whose atom it has pushed out", "r²SCAN": {"site_without_the_guest": {"neighbours": "4 Ti at a mean 2.63 Å and 3 Si at a mean 2.97 Å"}, "guest_to_the_pushed_atom_A": 4.0, "guest_off_that_site_A": 1.2, "guest_to_neighbours_A": {"Ti": [1.93, 1.93, 2.0, 2.19]}, "largest_move_of_the_host_but_for_the_pushed_atom_A": 0.97, "guest_Bader_charge_e": -1.67, "change_in_work_function_eV": -0.13, "segregation_energy_eV": -4.5}, "change_in_work_of_separation_eV_per_guest": {"r²SCAN": -2.7, "PBEsol": -2.76, "RPBE": -2.67}, "at_this_coverage": {"r²SCAN": {"J_m2": -0.31, "percent_of_the_clean_work": -8.3}}, "agreement": "The methods agree on the sign. In r²SCAN, PBEsol and RPBE it lowers the work of separation of the interface. They span 0.09 eV, or 3% of the largest."}, "with_the_guest_on_the_face_of_the_other_material": {"form": "added, 2.1 Å beyond the outermost plane of the face of TiN", "r²SCAN": {"guest_to_neighbours_A": {"N": [1.09]}, "largest_move_of_the_host_A": 1.07, "guest_Bader_charge_e": 0.17, "change_in_work_function_eV": -0.6, "segregation_energy_eV": -0.4}, "change_in_work_of_separation_eV_per_guest": {"r²SCAN": 1.4, "PBEsol": 0.79, "RPBE": 0.47}, "at_this_coverage": {"r²SCAN": {"J_m2": 0.16, "percent_of_the_clean_work": 4.3}}, "agreement": "The methods agree on the sign. In r²SCAN, PBEsol and RPBE it raises the work of this parting, which isn't the easiest. They span 0.93 eV, or 66% of the largest."}, "notes_on_the_results": {"doubts": ["Relaxed again without the guest, the host of the form on the TiSi2 ends in another form, 0.38 eV below the clean parted cell in r²SCAN. The guest's energies there count from that host. If it takes that form only once the guest has gone, they're too high by as much.", "In r²SCAN and RPBE, on the faces, the cell without the guest is magnetic, which may be an artefact.", "The clean TiSi2 parts more easily within itself, so this isn't where the joint would break, and its own atoms may also gain by staying on the other face.", "So its faces are metastable, and the value of a guest that disturbs them is unsure by up to about 1.8 eV."]}}, "structure": {"about": "The lowest form at the interface, relaxed in r²SCAN, in Å, from the guest outwards. The interface is normal to z.", "cell": [[11.873, 4.132, 0.0], [2.315, 12.397, 0.0], [0.235, 0.012, 21.025]], "atoms": "N 0.00 0.00 0.00; Si -0.22 -1.03 1.41; Si -1.21 1.02 -0.92; Si 1.60 -0.36 -0.92; Ti -0.94 -1.75 -0.97; N 1.23 -1.07 2.43; Ti 1.45 2.42 -0.83; N 0.10 1.56 2.57; N -1.49 -0.89 2.56; Ti -1.32 2.43 1.45; Si 1.54 2.26 1.67; Ti 2.86 -0.32 1.42; Si -0.90 -0.30 -3.10; Si -3.28 -0.36 -0.87; Si 1.41 1.02 -2.98; Si -0.02 -3.44 0.83; Si 1.65 -3.12 -0.88; Ti 1.44 -1.72 -3.03; Si 3.74 1.04 -0.76; Ti -0.92 2.42 -3.03; Si -0.89 3.81 -0.77; N 2.80 1.31 2.59; Ti -1.48 0.77 3.72; Ti 1.33 0.54 3.85; Ti -3.32 2.45 -0.91; N -2.91 1.79 2.52; Ti -0.17 -1.88 3.84; Ti 3.85 -1.75 -0.86; N -0.25 -3.54 2.55; Si -3.88 -1.86 1.06; Si -0.95 -3.09 -3.11; Si -1.14 -4.38 -0.96; Si -3.28 -3.09 -1.05; Si -3.32 1.04 -3.07; Ti -3.30 -1.69 -3.13; N 1.66 3.80 2.60; Si 3.90 -0.31 -2.98; N -1.23 4.06 2.56; Ti 0.15 3.22 3.83; Ti 2.58 -2.08 3.79; Ti -3.05 -1.62 3.67; N 4.11 -1.45 2.55; N -0.11 -0.18 5.05; Si 1.49 3.80 -3.00; N -4.45 -0.77 2.43; Si -4.16 2.66 1.45; Si 3.99 -2.93 1.47; N -3.44 -3.32 2.12; N 2.69 -3.83 2.42; Si 0.25 -1.04 -5.21; Si 1.48 5.06 -0.80; Ti 3.85 2.41 -2.98; Si 0.31 1.75 -5.18; Si 1.50 -4.45 -2.97; Si 4.00 3.80 -0.81; Si 5.43 1.04 0.90; Ti -2.11 0.35 -5.23; Ti 4.24 0.29 3.77; Ti 3.06 4.63 1.40; Ti 3.11 2.92 3.81; N -1.35 2.43 5.01; N 1.54 2.21 5.06; Ti -4.29 0.92 3.71; N 2.76 -0.43 5.03; Si 3.84 -3.12 -2.97; Ti 2.64 0.39 -5.12; N -2.96 0.02 4.97; Ti -2.73 3.40 3.85; N -1.72 -2.59 4.97; Si -3.26 3.83 -3.04; Ti -1.78 -4.23 3.69; N 1.17 -2.82 5.06; Ti -5.58 -1.72 -0.99; Ti 1.06 -4.48 3.77; Si -0.99 5.12 -3.01; Si -2.05 -2.37 -5.26; Si -1.66 -5.93 0.90; Si 2.72 -2.37 -5.07; Si -3.24 -4.45 -3.10; Si -4.03 -4.75 1.18; N 5.69 0.99 2.61; N 4.50 3.69 2.52; Ti 0.32 -3.78 -5.15; Si -2.14 3.11 -5.17; Si -5.62 -0.30 -3.10; N -4.18 4.32 2.28; Ti 0.03 1.49 6.28; Ti -1.60 -0.92 6.20; Si 2.59 3.11 -5.12; Ti 1.30 -1.14 6.33; Ti -0.87 -5.86 -2.98; N -1.87 -5.91 2.60; Ti -3.31 -5.83 -0.95; Ti 0.26 4.49 -5.14; Ti 1.82 5.55 3.75; N 4.42 1.95 5.03; N 0.30 4.84 5.03; Si -4.53 -1.01 -5.26; Ti 2.92 1.23 6.30; N -4.23 2.62 5.01; Si -4.47 1.73 -5.19; Si 3.83 5.15 -2.97; Ti -2.86 1.72 6.23; N 4.05 -3.01 5.01; N -4.58 -2.38 4.95; Ti -0.33 -3.51 6.24; Si -5.56 -4.47 -0.81; Si -5.69 -3.12 -3.08; N -0.44 -5.18 4.99; Ti -4.74 -4.03 3.74; Si 5.00 -1.00 -5.18; Ti 5.94 4.14 1.23; Ti 0.27 0.35 -7.39; Ti 5.87 2.70 3.71; Si 5.06 1.75 -5.19; N 3.18 4.60 5.02; Ti 1.68 3.87 6.27; N 3.41 6.29 2.55; Si -2.08 -5.17 -5.18; Ti -1.23 4.10 6.30; Ti 3.82 6.56 -0.83; N -1.48 0.76 7.47; Si 2.61 -1.09 -7.12; Ti -4.48 -0.73 6.19; Ti 4.17 -1.40 6.29; N 1.40 0.55 7.54; Si 0.31 -2.42 -7.30; Ti 2.56 -3.74 6.27; Ti -3.20 -3.32 6.23; N -0.24 -1.84 7.53; N -3.32 -4.97 4.96; Si -2.08 1.80 -7.26; Si -2.11 -1.05 -7.43; Ti -4.46 -3.74 -5.24; N -4.76 -5.71 2.48; Si 0.21 3.09 -7.27; Si 2.67 1.82 -7.28; Ti 4.69 5.30 3.84; N 0.17 3.15 7.51; Si 6.29 5.17 -1.01; N -3.08 -1.66 7.43; Si 2.67 5.88 -5.13; N 2.67 -2.08 7.56; Ti -3.40 -6.67 3.75; Ti 4.99 4.47 -5.18; Ti 2.73 -3.76 -7.18; Ti -2.08 -3.79 -7.39; Ti 4.54 3.63 6.29; Ti 5.79 1.02 6.24; Si 4.74 6.99 1.51; N 3.05 2.91 7.54; Ti -5.65 -5.81 -3.03; Ti -4.10 4.31 6.28; N 4.28 0.29 7.53; Ti -4.42 0.40 -7.45; N -2.74 3.37 7.52; N -4.35 0.97 7.46; N -1.83 -4.25 7.47; N 1.06 -4.45 7.51; Ti -0.12 -0.16 8.79; Ti -1.94 -5.91 6.21; Ti -4.69 -7.39 1.27; Ti -2.12 4.54 -7.33; Si -4.46 -2.28 -7.36; Si 0.28 -5.21 -7.24; Ti 5.00 0.35 -7.43; N 6.06 4.36 4.99; Ti 2.63 4.49 -7.34; N 6.19 6.12 2.29; Si -4.46 3.13 -7.23; Ti -2.98 0.01 8.65; Ti 1.55 2.22 8.77; Ti -1.37 2.44 8.75; Ti 2.76 -0.40 8.82; Ti 1.14 -2.80 8.79; Ti -1.73 -2.59 8.75; N -6.22 -4.77 5.00; Si -5.75 -7.26 -0.98; Si 0.33 5.91 -7.26; Si 4.97 3.06 -7.35; Si -4.39 -6.48 -5.17; Ti 3.29 6.27 6.26; N 1.78 5.54 7.50; Si 1.47 -0.78 -9.37; Ti 6.22 6.58 -3.02; Si -0.89 1.34 -9.43; N -4.70 -4.06 7.45; Ti -4.81 -5.72 6.22; Ti -6.34 -6.38 3.73; N 4.78 7.00 5.02; Ti -0.82 -1.83 -9.65; Ti 1.38 2.43 -9.50; N 5.92 2.67 7.50; Si 3.31 0.78 -9.37; Ti 0.27 4.83 8.72; Si 1.67 -3.17 -9.33; Si -4.47 -5.14 -7.33; Si 6.16 7.91 -0.72; Ti 4.44 1.96 8.81; N 0.05 1.51 9.97; N 1.17 -1.07 9.96; Ti -4.24 2.62 8.78; Ti -4.55 -2.41 8.69; Si 4.97 7.21 -5.10; Ti 4.00 -3.02 8.82; Ti -0.45 -5.18 8.72; N -1.71 -0.85 9.98; N -4.94 -7.34 5.00; Ti 3.81 -1.69 -9.29; Si -0.95 3.85 -9.41; N 4.66 5.31 7.50; Si -3.28 -0.48 -9.77; Ti -3.27 2.46 -9.47; N -2.86 1.65 9.80; Ti 3.19 4.59 8.77; Si -3.36 -3.01 -9.42; Si -0.76 -4.49 -9.44; Ti -3.30 -4.98 8.71; N 2.95 1.35 10.07; N -3.45 -6.65 7.50; N -0.40 -3.52 10.02; Si 5.07 5.94 -7.21; Ti 6.16 6.05 6.26; Ti 6.28 7.73 3.87; N 4.20 -1.37 9.83; N -1.23 4.09 9.91; N -4.37 -0.72 9.91; Si 1.39 5.07 -9.52; N -3.21 -3.36 9.87; N 1.66 3.96 10.03; Si 4.06 4.11 -9.36; N 2.43 -3.80 10.06; Ti -5.74 -1.63 -9.69; Ti 6.04 4.34 8.73; Ti -3.15 -5.83 -9.49; N 4.60 3.58 10.01; N -1.93 -5.90 9.80; Ti -6.81 -7.88 -5.13; Ti -6.23 -4.76 8.71; N -6.32 -6.44 7.53; Si -6.75 -6.52 -7.26; N -4.13 4.28 10.43; N -5.96 -3.18 9.99; Si -5.77 -4.31 -9.67; N 3.26 6.24 9.82; Ti 4.75 6.97 8.76; Ti 3.85 6.67 -9.45; Ti -4.93 -7.37 8.76; N 6.26 7.72 7.52; Si 6.13 5.54 -9.44; N -4.85 -5.74 10.39; N 6.14 5.96 9.85; Si -5.64 -7.10 -9.47; Si 6.29 7.92 -9.23"}, "notes_on_the_results": {"doubts": ["The clean interface is only metastable. "]}, "run_times": ["relaxations with the learned potential PET-MAD, which propose the guest's sites, 4 runs (96 to 253 atoms): 178 to 1,100 s each on 16 vCPUs (AMD EPYC).", "r²SCAN relaxation, 11 runs (96 to 97 atoms): 71 to 420 s each on 8 vCPUs (AMD EPYC, Intel Xeon).", "r²SCAN single point, with a search for lower electronic states, in the DFT code, 3 runs (96 to 97 atoms): 318 to 489 s each on 8 vCPUs (AMD EPYC).", "PBEsol stresses of the perfect crystal, for its lattice, in the DFT code (6 atoms): 76 s on 16 vCPUs (AMD EPYC).", "PBEsol single point, with a search for lower electronic states, in the DFT code, 2 runs (96 to 97 atoms): 182 to 287 s each on 8 vCPUs (AMD EPYC).", "RPBE stresses of the perfect crystal, for its lattice, in the DFT code (6 atoms): 59 s on 16 vCPUs (AMD EPYC).", "RPBE single point, with a search for lower electronic states, in the DFT code, 2 runs (96 to 97 atoms): 148 to 249 s each on 8 vCPUs (AMD EPYC).", "r²SCAN relaxation, 2 runs (253 atoms): 16 to 58 s each on one H200.", "r²SCAN relaxation, 7 runs (253 to 254 atoms): 365 to 1,342 s each on 16 vCPUs (AMD EPYC, AMD EPYC 9755, Intel Xeon).", "r²SCAN single point, with a search for lower electronic states, in the DFT code, 7 runs (253 to 254 atoms): 701 to 5,068 s each on 32 vCPUs (AMD EPYC, Intel Xeon).", "PBEsol single point, with a search for lower electronic states, in the DFT code, 6 runs (253 to 254 atoms): 36 to 68 s each on one H100.", "PBEsol single point, with a search for lower electronic states, in the DFT code, 2 runs (253 atoms): 36 to 53 s each on one H200.", "RPBE single point, with a search for lower electronic states, in the DFT code, 6 runs (253 to 254 atoms): 38 to 84 s each on one H100.", "RPBE single point, with a search for lower electronic states, in the DFT code, 2 runs (253 atoms): 35 to 61 s each on one H200.", "r²SCAN relaxation, 28 runs (253 to 254 atoms): 58 to 352 s each on one H100.", "r²SCAN single point, with a search for lower electronic states, in the DFT code (253 atoms): 93 s on one H200.", "r²SCAN single point, with a search for lower electronic states, in the DFT code, 7 runs (253 to 254 atoms): 90 to 144 s each on one H100."]}